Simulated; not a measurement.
{"formula": "Zn2MnTe3", "space_group": "Cc", "property": "Bader charges", "method": {"name": "r²SCAN+rVV10, with Bader's analysis of the density", "program": "our DFT code", "known_error": "In our tests on over 100 crystals, our DFT code's and VASP's mean charges of an element differed by 0.01 e in the median, and by about 0.3 e at most, in perchlorates, where our DFT code's match a calculation with all the electrons."}, "notes": ["Sites are numbered by element in the order of the structure's list, and are given only where an element's atoms differ by 0.05 e or more.", "A Bader charge is not an oxidation state: in a salt it's usually smaller, and in an alloy it also counts how the atoms share the space.", "Our own script averages the atoms' charges, and gives any maximum of the density on a bond between two like atoms of a non-metal or metalloid to those atoms.", "The values leave out spin–orbit coupling.", "The remaining notes are on the crystal's structure and ground state.", "Without a U, the gap in r²SCAN+rVV10 of a compound with moments on an open d shell can be several times too narrow.", "With spin–orbit coupling a gap in r²SCAN+rVV10 is usually too narrow, so it needn't be nearer the real one than the gap without.", "r²SCAN+rVV10 can choose the wrong magnetic order, or give one to a crystal that really has none."], "caution": "The crystal's structure or ground state is in some doubt; see the notes after the results.", "structure": {"cell": {"a": 7.538, "b": 13.063, "c": 7.5, "beta": 109.34}, "sites": [["Zn", "4a", 0, 0.0835, 0], ["Zn", "4a", 0.0001, 0.2474, 0.5004], ["Mn", "4a", 0.0005, 0.4164, 0.9994], ["Te", "4a", 0.1189, 0.0822, 0.3727], ["Te", "4a", 0.1285, 0.2463, 0.8737], ["Te", "4a", 0.1296, 0.4122, 0.3808]], "relaxed_in": "r²SCAN+rVV10", "starting_structure": "a calculated one from the Alexandria database"}, "values": {"mean_charges_e": {"Zn": 0.6, "Mn": 0.96, "Te": -0.72}, "charges_of_unlike_sites_e": {"Te1": -0.69, "Te2": -0.69, "Te3": -0.78}, "mean_basin_volumes_Å3": {"Zn": 16.9, "Mn": 17.1, "Te": 41.1}}, "ground_state": {"method": "r²SCAN+rVV10", "program": "our DFT code", "energy_above_hull_meV_per_atom": 17, "magnetic_order": "antiferromagnetic"}, "notes_on_the_results": {"notes": ["The remaining notes are on the crystal's structure and ground state.", "The ground state's band edges weren't searched for again with spin–orbit coupling, so its gap with that may be too wide."]}, "run_times": {"this_property": ["Our DFT code, r²SCAN+rVV10 single point with Bader charges (24 atoms, 75 k-points, spin-polarised): 2.0 min on 16 vCPUs (AMD EPYC)."]}}